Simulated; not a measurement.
{"formula": "CuInS2", "space_group": "I-42d", "property": "barrier to an ion's migration", "of": {"ion": "Cu", "charge": 1, "mechanism": "interstitial", "path": "the easiest that leads in all three directions"}, "method": {"name": "r²SCAN in a supercell, on paths from nudged elastic bands in the learned potential PET-MAD", "program": "The DFT code, with UPET 0.3.1 and ASE 3.30 for the paths", "known_error": "For insulators' own interstitials we have compared only four barriers with measurements, and plain r²SCAN was 0.2 to 0.4 eV too low for F in three fluorites, and 0.06 for Ag in AgBr."}, "notes": ["The barrier is the least energy, above the lowest form of one isolated interstitial, at which the hops that were found join into one network in three directions. The energy to make the interstitial, its binding to other defects, and zero-point motion are left out.", "The supercell has 64 atoms and repeats every 11.0 Å, with the crystal's lattice held. The interstitial is made by adding Cu⁺, against a uniform background charge, so no polaron goes with it.", "The potential's own figures and the hops' lengths come from structures that the learned potential PET-MAD relaxed and DFT didn't. The potential was trained on r²SCAN, and has no notion of charge.", "DFT starts each form from the potential's structure, and can relax it into another, so two forms with one energy in DFT may have become the same.", "The limiting hop is that of DFT's path, and needn't be the one that sets the potential's own barrier.", "The search follows a limited number of forms and hops, and can miss a lower path.", "Fixed settings of the search for hops, unless a run says otherwise: BFGS relaxes the defect's forms to 0.015 eV/Å or for 150 steps, whichever comes first. Each hop is first relaxed halfway along, in up to 5 of the roomiest ways past the atoms in between. Only hops that may bear on a barrier, and a few more, get a band, by one of those ways. Another way gets one only if its middle lies below that band's top, so a lower way can be missed. A band starts with 5 to 9 images between its ends, and has springs of 1 eV/Å² and the improved tangent. FIRE moves it to 0.3 eV/Å or for 25 steps, and then, with its top image climbing and looser limits for the others, to 0.04 eV/Å or for 80 steps. A band that passes a resting place is split there. A top image that hasn't settled is then moved on its own, by BFGS. A hop is given up if its ends relax to other places, if over 0.12 eV/Å is left on its top image, or if an atom jumps over 2.2 Å between images. In a larger cell BFGS relaxes each form and saddle to 0.01 eV/Å or for 110 steps, with a saddle kept from moving along its unstable mode, or along its band if none is found. It counts as lost there if its fastest atom's distance to one of its 4 nearest neighbours changes by over 0.3 Å. Any band still running 120 minutes into the search is stopped, and so is any relaxation at 180 minutes.", "Fixed settings of the denser bands in PET-MAD: up to 12 hops that still have no saddle, and may decide the easiest path or the barrier that was asked for, get such bands from two starts, and keep the lower. Those have 7 to 35 images between their ends, whatever number the run has set, and springs of 5 eV/Å². FIRE moves them whole for up to 250 steps, and only then do their top images climb, by BFGS. They are given up 220 minutes into the search, and in this potential the search's other two limits on time are 180 minutes longer than usual.", "Fixed settings of DFT's correction of a hop: it takes up to 10 quasi-Newton steps, which start from the potential's force constants and move no atom over 0.2 Å. They end once the next is predicted to change the energy by under 0.02 eV, or 0.06 after the last that is allowed, and that change is added. A saddle whose first forces reach 0.15 eV/Å (rms) is also tested by a step off it, if any step is left.", "The remaining notes are on the crystal's structure and ground state.", "r²SCAN puts Cu's and Ag's filled d levels too high, so such a compound's gap is typically 0.6 to 1.1 eV too narrow, and can close."], "caution": "Some of these results are doubtful; see the notes after them.", "values": {"barrier_in_all_three_directions_eV": 0.17, "hops_calculated_in_DFT": [{"between": "form A and form B", "atoms_move_by_Å": [1.56, 1.2], "saddle_above_the_lowest_form_eV": 0.05}, {"between": "form A and form C", "atoms_move_by_Å": [2.05, 1.24], "saddle_above_the_lowest_form_eV": 0.16}, {"between": "form A and form C", "atoms_move_by_Å": [2.21, 1.34], "saddle_above_the_lowest_form_eV": 0.16}, {"between": "form C and form C", "length_Å": 1.95, "saddle_above_the_lowest_form_eV": 0.17}, {"between": "form B and form C", "atoms_move_by_Å": [2.29, 1.34, 1.2], "saddle_above_the_lowest_form_eV": 0.17}, {"between": "form A and form B", "atoms_move_by_Å": [3.06, 1.2], "saddle_above_the_lowest_form_eV": 0.18}, {"between": "form A and form C", "atoms_move_by_Å": [2.19, 1.34], "saddle_above_the_lowest_form_eV": 0.18}, {"between": "form A and form C", "atoms_move_by_Å": [2.28, 1.24], "saddle_above_the_lowest_form_eV": 0.18}, {"between": "form A and form B", "atoms_move_by_Å": [3.02, 1.2], "saddle_above_the_lowest_form_eV": 0.19}], "energy_above_the_lowest_form_eV": {"form B": 0.0, "form A": 0.0, "form C": 0.16}, "neighbours_of_the_ion_that_moves_farthest": {"at_the_limiting_saddle": "2 S at 2.19 to 2.24 Å, 1 more S at 2.78 Å and 2 In at 2.87 to 3.25 Å", "nearest_other_atom_there": "Cu at 2.38 Å", "nearest_S_there_had_they_not_moved": "2.06 Å"}, "by_the_learned_potential_alone": {"barrier_in_all_three_directions_without_size_correction_eV": 0.18, "energies_along_the_limiting_hop_without_size_correction_eV": [0.07, 0.07, 0.11, 0.11, 0.16, 0.19, 0.15], "limiting_hop_bows_by_Å": 0.5}}, "structure": {"cell": {"a": 5.522, "c": 11.131}, "sites": [["Cu", "4a", 0, 0, 0], ["In", "4b", 0, 0, 0.5], ["S", "8d", 0.2217, 0.25, 0.125]], "relaxed_in": "r²SCAN", "starting_structure": "a measured one from the Crystallography Open Database"}, "ground_state": {"method": "r²SCAN", "program": "dft", "energy_above_hull_meV_per_atom": 0, "magnetic_order": "none"}, "notes_on_the_results": {"notes": ["As the potential relaxes it in this supercell, without DFT, the interstitial can rest in several forms. Form A is at (0.50, 0.00, 0.00), with 4 S at 2.40 to 2.44 Å, 3 In at 2.88 to 2.95 Å and 3 Cu at 2.67 to 2.74 Å. Form B, which is 0.07 eV higher, is a pair of Cu atoms 2.40 Å apart, in place of one on a site of Cu. Form C, which is 0.14 eV higher, is a pair of Cu atoms 2.36 Å apart, in place of one on a site of Cu.", "The potential's figures are counted from its own lowest form, which it puts 0.07 eV below the one that is lowest in r²SCAN.", "For the lowest interstitial, the other forms and 1 of the other saddles, DFT's energy is that of a structure which the potential relaxed and DFT didn't, since DFT's forces on it were already small.", "The barrier isn't corrected for the strain between the defect and its periodic copies, which is often worth 0.1 eV. The potential's correction, from a cell of 320 atoms (20.7 Å), wasn't applied, since not every form and saddle could be followed into that cell.", "On the potential's interstitial and saddle, r²SCAN found forces of 0.04 eV/Å (rms). Relaxing the saddle in r²SCAN moved atoms by up to 0.18 Å. That took 1 step for the saddle.", "Of 20 candidate hops, the potential has a finished band for 18. With no correction for the cell's size, it has the limiting hop's top at 0.19 eV. The lowest hops that this calculation left to the potential are one from form B to form B, in which the interstitial only turns in place, 2 atoms moving by 1.71 and 1.69 Å, with its top at 0.21 eV; one from form A to form B, in which 2 atoms move together, by 2.97 and 1.20 Å, at 0.21 eV. Those with no finished band include one from form C to form C, in which 3 atoms move, by 1.46, 1.24 and 1.24 Å, whose roughly relaxed middle lies at 0.42 eV.", "The easiest path, which crosses the crystal along a, or along a like direction in a separate row, takes 0.06 eV with a size correction, by a calculation that rests partly on structures which only the potential relaxed.", "In the supercell the potential has 0.10 eV for the saddle that limits its own easiest path, and on the same structures, with no atom moved, a second potential, PET-OMat, has 0.07 eV."]}, "run_times": {"this_property": ["The learned potential PET-MAD, relaxations and nudged elastic bands for an interstitial's hops, then single points of the smaller cell in PET-OMat (65 atoms, at least 18 paths, minima and saddles relaxed again with 321 atoms): 45 min on 16 vCPUs (AMD EPYC).", "The learned potential PET-MAD, finite-difference Hessian to precondition DFT's steps, 12 runs (65 atoms): 39 to 65 s each on 4 vCPUs, summing to 10 min.", "r²SCAN single point, 4 runs (65 atoms, 9 k-points, charged cell): 33 to 37 s each on 16 vCPUs (AMD EPYC), summing to 2.3 min.", "r²SCAN single point, 16 runs (65 atoms, 9 k-points, charged cell): 22 to 31 s each on 16 vCPUs (AMD EPYC), summing to 7.0 min.", "Together these used 15 vCPU-hours."]}}